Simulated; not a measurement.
{"formula": "CdBeTe2", "space_group": "Pmc2_1", "property": "Raman spectrum", "method": {"name": "harmonic modes at Γ, from force constants by displacements in r²SCAN+rVV10, and Born charges and Raman tensors by perturbation theory in r²SCAN, with Placzek's formula for a powder's areas at 532 nm and 300 K, off resonance", "program": "The DFT code, with our own scripts for the modes, their symmetries and their areas", "known_error": "In our tests on 40 insulators, half of 110 measured Raman lines were met within 1.4%, and nine in ten within 7%; the line of largest area was the one that is measured strongest in 8 of 10 crystals (whose spectra we took from memory), and no efficiency was set against a measured one."}, "notes": ["Strongest means of largest area. Widths aren't calculated, and a narrow line may stand taller.", "Only a few kinds of bond are examined in naming a mode's motion, so it may also stretch others.", "Stability away from Γ wasn't calculated.", "The values leave out spin–orbit coupling.", "The remaining notes are on the crystal's structure and ground state.", "The gap in r²SCAN+rVV10 is typically 20 to 30% too narrow, by our tests.", "With spin–orbit coupling a gap in r²SCAN+rVV10 is usually too narrow, so it needn't be nearer the real one than the gap without."], "caution": "Some of these results are doubtful; see the notes after them.", "values": {"lines_allowed_by_symmetry": 21, "strongest_line_cm-1": 135, "strongest_line_percent_of_area": 38, "strongest_line_efficiency_1e-9_per_cm_per_sr": 1100, "total_efficiency_1e-9_per_cm_per_sr": 2900, "lines": [{"frequency_cm-1": 35, "symmetry": "A2", "area_percent_of_strongest": null, "kinetic_energy_and_motion": "Cd 56%, Te 44%"}, {"frequency_cm-1": 40, "symmetry": "A1", "area_percent_of_strongest": null, "kinetic_energy_and_motion": "Te 55%, Cd 44%"}, {"frequency_cm-1": 55, "symmetry": "A2", "area_percent_of_strongest": 51, "kinetic_energy_and_motion": "Te 95%"}, {"frequency_cm-1": 58, "symmetry": "B1", "area_percent_of_strongest": 24, "kinetic_energy_and_motion": "Te 67%, Cd 29%"}, {"frequency_cm-1": 62, "symmetry": "B2", "area_percent_of_strongest": 2, "kinetic_energy_and_motion": "Te 51%, Cd 48%"}, {"frequency_cm-1": 87, "symmetry": "A1", "area_percent_of_strongest": 50, "kinetic_energy_and_motion": "Te 66%, Cd 30%"}, {"frequency_cm-1": 116, "symmetry": "B2", "area_percent_of_strongest": 3, "kinetic_energy_and_motion": "Te 66%, Cd 33%"}, {"frequency_cm-1": 135, "symmetry": "A1", "area_percent_of_strongest": 100, "kinetic_energy_and_motion": "Te 97%"}, {"frequency_cm-1": 141, "symmetry": "B2", "area_percent_of_strongest": "<1", "kinetic_energy_and_motion": "Te 94%"}, {"frequency_cm-1": 145, "symmetry": "A2", "area_percent_of_strongest": "<1", "kinetic_energy_and_motion": "Te 56%, Cd 44%"}, {"frequency_cm-1": 145, "symmetry": "B1", "area_percent_of_strongest": "<1", "kinetic_energy_and_motion": "Te 59%, Cd 41%"}, {"frequency_cm-1": 151, "symmetry": "A1", "area_percent_of_strongest": 1, "kinetic_energy_and_motion": "Cd 61%, Te 39%"}, {"frequency_cm-1": 156, "symmetry": "B2", "area_percent_of_strongest": 2, "kinetic_energy_and_motion": "Te 55%, Cd 45%"}, {"frequency_cm-1": 160, "symmetry": "A1", "area_percent_of_strongest": 9, "kinetic_energy_and_motion": "Te 67%, Cd 33%"}, {"frequency_cm-1": 163, "symmetry": "B2", "area_percent_of_strongest": "<1", "kinetic_energy_and_motion": "Te 61%, Cd 39%"}, {"frequency_cm-1": 365, "symmetry": "B1", "area_percent_of_strongest": "<1", "kinetic_energy_and_motion": "Be 94%; stretches Be–Te"}, {"frequency_cm-1": 375, "symmetry": "A2", "area_percent_of_strongest": 5, "kinetic_energy_and_motion": "Be 95%; stretches Be–Te"}, {"frequency_cm-1": 418, "symmetry": "A1", "area_percent_of_strongest": 2, "kinetic_energy_and_motion": "Be 94%; stretches Be–Te"}, {"frequency_cm-1": 429, "symmetry": "A1", "area_percent_of_strongest": 6, "kinetic_energy_and_motion": "Be 97%; stretches Be–Te"}, {"frequency_cm-1": 432, "symmetry": "B2", "area_percent_of_strongest": 1, "kinetic_energy_and_motion": "Be 97%; stretches Be–Te"}, {"frequency_cm-1": 465, "symmetry": "B2", "area_percent_of_strongest": 5, "kinetic_energy_and_motion": "Be 97%; stretches Be–Te"}], "optical_modes_by_where_symmetry_allows_them": {"Raman": "4A2", "Raman and infrared": "7A1 + 3B1 + 7B2"}, "mean_electronic_permittivity": 7.23}, "structure": {"cell": {"a": 4.213, "b": 7.512, "c": 7.067}, "sites": [["Cd", "2a", 0, 0.1721, 0], ["Be", "2b", 0.5, 0.343, 0.4931], ["Te", "2a", 0, 0.1895, 0.3964], ["Te", "2b", 0.5, 0.3661, 0.8405]], "relaxed_in": "r²SCAN+rVV10", "starting_structure": "a calculated one from the Alexandria database"}, "ground_state": {"method": "r²SCAN+rVV10", "program": "dft", "energy_above_hull_meV_per_atom": 40, "magnetic_order": "none"}, "notes_on_the_results": {"notes": ["Its lines under 50 cm⁻¹ aren't counted among the strongest, in the shares or in the efficiencies. They lie close to the laser's own line, and their areas go nearly as the inverse square of an unsure frequency. As calculated, and in percent of the strongest line above 50 cm⁻¹, those areas are 47 at 35 and 10 at 40 cm⁻¹.", "In the vibration at 135 cm⁻¹, with the largest move of an atom taken as 0.1 Å, the first-order changes of length include +0.04 to +0.05 Å for Be–Te (2.44 to 2.50 Å long, and changing most at 2.46) and −0.10 to −0.04 Å for Cd–Te (2.80 to 2.81 Å long).", "For the three strongest lines above 50 cm⁻¹, the sites with at least 15% of the kinetic energy are: Te1 (59%) and Te2 (38%) in the A1 line at 135 cm⁻¹; Te1 (95%) in the A2 line at 55 cm⁻¹; Te2 (63%) and Cd (30%) in the A1 line at 87 cm⁻¹. An element's sites are numbered in the structure's order.", "With a least direct gap of only 2.08 eV in r²SCAN+rVV10, the Raman strengths are rough, and in our test a gap of 1.2 eV gave ZnO the wrong strongest line. They grow fast as a gap narrows, so any error in the gap shows in them, and a laser of 2.33 eV that is near the real gap, or above it, gives other strengths, by resonance.", "Polar modes are given at their transverse frequencies, with only the Raman area that is scattered within about 15 cm⁻¹ of those. Their longitudinal and oblique waves scatter at other frequencies, up to 478 cm⁻¹, and are left out of the lines, the total and the shares.", "The remaining notes are on the crystal's structure and ground state.", "Another structure of this formula, one built by analogy in space group I-42d, lies 22 meV per atom below the crystal."]}, "run_times": {"this_property": ["r²SCAN+rVV10 finite-difference Γ-point phonons with their ground state (8 atoms, 72 k-points): 69 s on 16 vCPUs (Intel Xeon).", "r²SCAN DFPT permittivity and Born charges with their ground state (8 atoms, 72 k-points, further k-points of its own for the field's response): 33 s on 16 vCPUs (AMD EPYC).", "r²SCAN DFPT Raman tensors and χ⁽²⁾ with their ground state (8 atoms, 72 k-points, 360-point k-mesh for the density and further k-points of its own for the field's response): 8.4 min on 16 vCPUs (Intel Xeon).", "Together these used 2.7 vCPU-hours."]}}